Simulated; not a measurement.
{"material": "amorphous Sc₀.₇Sr₀.₃O₁.₃₅ on GaN", "family": "amorphous insulators on GaN and silicon carbide", "design": {"channel": "GaN", "host": "Sc", "guest": "Sr", "share": 0.3, "nitrogen": 0}, "what": "one cell of amorphous Sc₀.₇Sr₀.₃O₁.₃₅", "formula": "Sc30Sr13O58", "method": "Quenched from the melt with the learned potential PET-MAD, which also gave the vibrations, and relaxed with its cell in r²SCAN (our DFT code). The gap with vibrations is from one snapshot, so its difference from the gap at rest is noisy. A gap is at Γ. It passes over one filled level for every 20 anions, and up to as many empty ones that are spread over fewer than ten atoms. Our DFT code is version 0.2.0, and VASP is version 6.6.1, in our patched build r10. PET-MAD gives forces in two ways, as the gradient of its energy and by a quicker direct prediction, which needn't agree with it. This cell was quenched with the gradient, and the glasses in the method's own check against measurements with the direct forces. The optical permittivity is from r²SCAN in VASP.", "check_against_measurements": {"summary": "Barriers for holes were compared with 18 photoemission values from three groups, mostly of simple oxides on GaN. A change of insulator within one group's values was 0.63 eV off, against 1.03 eV for predicting no change, but among the metal oxides alone it was hardly better than predicting no change. Barriers for electrons failed the same check (1.6 eV off, no better than no change), and oxynitrides, the interface's own dipole and the other properties are unchecked.", "properties": {"barrier for holes": {"bar": "missed, with an error in a change of 0.63 eV, where 0.5 was allowed and predicting no change gives 1.03", "least_change_taken_as_resolved": "0.65 eV"}}, "failed": {"barrier for electrons": "an error in a change of 1.63 eV, against a bar of 0.50 and 1.60 for predicting no change"}}, "known_limit": "Against 12 measured cases on GaN and SiC, ten of this method's conduction edges were within about 0.8 eV, as often high as low. MgO's was about 3 eV too low, and that of an oxide of Al and Ti 1.5 eV too high. So a change in the barrier for electrons between insulators was no better than predicting none.", "caveats": ["By our own rule, a cell is partly crystallised if its cations' strongest Bragg peak is over half a perfect crystal's. Glassy ones have 0.15 to 0.4 of it, and some lie between.", "The hybrid's gaps of these glasses can miss those of real films by about 2 eV either way. Silica's is 9.9 eV against a measured 8.9 (Afanas'ev and Stesmans, 2000), and MgO's barriers on GaN are 2.3 eV for holes and 0.1 for electrons, against a measured 1.2 and 2.8 (Supardan and colleagues, 2019)."], "quench_ps": 13.8, "partly_crystallised": false, "density_g_cm3": 3.718, "optical_permittivity_zz": 3.627, "gap_ev": {"r2scan": 3.926, "hse06": 4.882, "dielectric_dependent_pbe0": 5.845, "dielectric_dependent_pbe0_with_vibrations": 5.512}, "cations": {"Sc": {"anions_around": 5.5, "median_bond_angstrom": 2.081}, "Sr": {"anions_around": 5.692, "median_bond_angstrom": 2.531}}, "largest_force_left_ev_angstrom": 0.041, "structure_from_learned_potential": {"lattice_angstrom": [[11.511, 0.0, 0.0], [0.0, 11.511, 0.0], [0.0, 0.0, 11.511]], "sites_fractional": [["O", 0.9842, 0.6269, 0.2564], ["Sc", 0.9611, 0.9936, 0.2626], ["Sc", 0.7314, 0.8767, 0.4485], ["Sc", 0.9658, 0.8839, 0.7687], ["O", 0.6452, 0.0949, 0.2069], ["O", 0.277, 0.6096, 0.8504], ["Sr", 0.4068, 0.7458, 0.0812], ["Sc", 0.7457, 0.1634, 0.3316], ["Sc", 0.9391, 0.2874, 0.5707], ["Sr", 0.1826, 0.9791, 0.072], ["O", 0.6773, 0.6927, 0.4985], ["O", 0.1218, 0.4544, 0.9696], ["Sc", 0.6827, 0.3331, 0.557], ["Sc", 0.9956, 0.7538, 0.3768], ["O", 0.0408, 0.1564, 0.5349], ["O", 0.3227, 0.8963, 0.2082], ["O", 0.6188, 0.4347, 0.7391], ["O", 0.7981, 0.2796, 0.6837], ["Sc", 0.1579, 0.7535, 0.5978], ["O", 0.8688, 0.2073, 0.2136], ["Sc", 0.8046, 0.2992, 0.0531], ["Sc", 0.2083, 0.9322, 0.7835], ["O", 0.9857, 0.6759, 0.5355], ["O", 0.8383, 0.8167, 0.313], ["O", 0.1824, 0.5815, 0.6233], ["Sr", 0.6665, 0.5642, 0.0635], ["O", 0.4388, 0.2282, 0.1428], ["Sr", 0.2186, 0.2224, 0.6674], ["O", 0.0481, 0.3392, 0.7105], ["Sc", 0.7935, 0.4664, 0.761], ["O", 0.7336, 0.6425, 0.74], ["O", 0.5263, 0.171, 0.8789], ["Sc", 0.4481, 0.0052, 0.8751], ["O", 0.0436, 0.4035, 0.4729], ["Sr", 0.7012, 0.1061, 0.766], ["O", 0.0611, 0.9759, 0.8916], ["O", 0.435, 0.4411, 0.3227], ["Sc", 0.3902, 0.7311, 0.8054], ["O", 0.8434, 0.8685, 0.5998], ["Sr", 0.6703, 0.8809, 0.1728], ["O", 0.5536, 0.6864, 0.2181], ["Sr", 0.6811, 0.8076, 0.8691], ["Sc", 0.5493, 0.3379, 0.235], ["O", 0.5755, 0.4663, 0.5081], ["Sr", 0.3083, 0.3821, 0.0418], ["O", 0.5828, 0.9456, 0.4227], ["Sc", 0.216, 0.7757, 0.2614], ["O", 0.7722, 0.7379, 0.0515], ["O", 0.3147, 0.3876, 0.5628], ["Sc", 0.444, 0.3089, 0.4784], ["O", 0.3496, 0.1607, 0.4562], ["O", 0.4347, 0.6199, 0.6725], ["Sc", 0.5862, 0.1501, 0.0505], ["O", 0.6379, 0.3356, 0.0779], ["O", 0.9317, 0.4159, 0.1342], ["O", 0.1828, 0.7248, 0.4212], ["O", 0.8102, 0.2855, 0.4486], ["O", 0.1571, 0.3714, 0.2106], ["O", 0.0314, 0.6702, 0.0235], ["Sc", 0.9673, 0.0001, 0.5302], ["O", 0.5483, 0.9387, 0.7572], ["O", 0.8303, 0.9612, 0.8411], ["O", 0.5887, 0.2503, 0.3813], ["O", 0.8372, 0.4939, 0.5859], ["O", 0.5374, 0.9748, 0.0238], ["Sc", 0.101, 0.6202, 0.876], ["Sc", 0.8208, 0.682, 0.5959], ["Sc", 0.0758, 0.5325, 0.1325], ["Sr", 0.1663, 0.2191, 0.3775], ["O", 0.9718, 0.5351, 0.7866], ["Sc", 0.002, 0.3708, 0.8785], ["Sr", 0.4382, 0.9878, 0.5825], ["O", 0.5409, 0.2349, 0.6209], ["Sc", 0.5689, 0.5762, 0.3493], ["O", 0.833, 0.0311, 0.4065], ["Sc", 0.313, 0.5007, 0.7049], ["O", 0.6718, 0.4772, 0.2646], ["O", 0.0794, 0.9424, 0.6515], ["Sc", 0.0265, 0.51, 0.6149], ["Sr", 0.2325, 0.5112, 0.3887], ["O", 0.0678, 0.8469, 0.2046], ["Sc", 0.5037, 0.306, 0.7765], ["O", 0.9889, 0.2205, 0.9848], ["O", 0.0898, 0.1078, 0.2141], ["O", 0.2392, 0.6221, 0.1815], ["O", 0.2992, 0.8299, 0.667], ["O", 0.347, 0.3608, 0.8118], ["O", 0.3148, 0.0641, 0.7611], ["Sc", 0.9239, 0.7608, 0.1251], ["O", 0.8896, 0.9494, 0.1074], ["O", 0.0832, 0.7578, 0.7712], ["O", 0.0439, 0.9242, 0.4075], ["Sc", 0.0266, 0.2643, 0.1512], ["Sc", 0.5923, 0.5803, 0.636], ["Sc", 0.9048, 0.0524, 0.9709], ["O", 0.7556, 0.1488, 0.9744], ["O", 0.8296, 0.4024, 0.9149], ["Sr", 0.4499, 0.0575, 0.2875], ["O", 0.3193, 0.8745, 0.912], ["O", 0.5164, 0.6907, 0.9164], ["Sr", 0.8717, 0.4587, 0.3375]]}, "structure_after_r2scan": {"lattice_angstrom": [[11.561, -0.502, 0.077], [-0.502, 11.294, 0.28], [0.077, 0.28, 11.713]], "sites_fractional": [["O", 0.9845, 0.6297, 0.2434], ["Sc", 0.966, 0.9839, 0.2752], ["Sc", 0.7508, 0.8863, 0.4724], ["Sc", 0.9716, 0.9103, 0.7787], ["O", 0.6406, 0.0696, 0.2172], ["O", 0.2661, 0.613, 0.8198], ["Sr", 0.4177, 0.7653, 0.0821], ["Sc", 0.7294, 0.1423, 0.3495], ["Sc", 0.94, 0.282, 0.5533], ["Sr", 0.1983, 0.0093, 0.0767], ["O", 0.6903, 0.7194, 0.5389], ["O", 0.1183, 0.4693, 0.9597], ["Sc", 0.6868, 0.3415, 0.5624], ["Sc", 0.9932, 0.7452, 0.3754], ["O", 0.0581, 0.1769, 0.5059], ["O", 0.3208, 0.898, 0.2026], ["O", 0.6114, 0.4193, 0.7377], ["O", 0.8041, 0.2885, 0.674], ["Sc", 0.1628, 0.7542, 0.5769], ["O", 0.8546, 0.2215, 0.2247], ["Sc", 0.7974, 0.2916, 0.0589], ["Sc", 0.215, 0.9302, 0.7805], ["O", 0.9873, 0.6841, 0.5417], ["O", 0.8426, 0.8175, 0.3364], ["O", 0.1791, 0.5817, 0.605], ["Sr", 0.6516, 0.5579, 0.0634], ["O", 0.4351, 0.1784, 0.1557], ["Sr", 0.2034, 0.2112, 0.6635], ["O", 0.0439, 0.3408, 0.7028], ["Sc", 0.7847, 0.4621, 0.7678], ["O", 0.7339, 0.6388, 0.7643], ["O", 0.5352, 0.164, 0.8855], ["Sc", 0.4525, 0.9938, 0.8764], ["O", 0.0125, 0.4276, 0.4709], ["Sr", 0.7258, 0.1397, 0.8027], ["O", 0.0647, 0.9706, 0.9143], ["O", 0.424, 0.4125, 0.3178], ["Sc", 0.4019, 0.7379, 0.7915], ["O", 0.8662, 0.8847, 0.6191], ["Sr", 0.6881, 0.8666, 0.1833], ["O", 0.5491, 0.6811, 0.2202], ["Sr", 0.6788, 0.8051, 0.878], ["Sc", 0.5348, 0.3131, 0.2279], ["O", 0.5742, 0.4693, 0.5023], ["Sr", 0.3253, 0.4829, 0.9692], ["O", 0.6215, 0.983, 0.4473], ["Sc", 0.2063, 0.7677, 0.2429], ["O", 0.7756, 0.7309, 0.0543], ["O", 0.3108, 0.3852, 0.5481], ["Sc", 0.4449, 0.3035, 0.4767], ["O", 0.351, 0.1462, 0.464], ["O", 0.4459, 0.6251, 0.666], ["Sc", 0.5816, 0.1248, 0.0635], ["O", 0.6316, 0.3193, 0.078], ["O", 0.9249, 0.4211, 0.1094], ["O", 0.1814, 0.7176, 0.4049], ["O", 0.7965, 0.2798, 0.4516], ["O", 0.1247, 0.3852, 0.2294], ["O", 0.0381, 0.6839, 0.0105], ["Sc", 0.9923, 0.0082, 0.5324], ["O", 0.5272, 0.8983, 0.7675], ["O", 0.8336, 0.9707, 0.8513], ["O", 0.5766, 0.2353, 0.3737], ["O", 0.8096, 0.5109, 0.5962], ["O", 0.5443, 0.9481, 0.0179], ["Sc", 0.0956, 0.6343, 0.8621], ["Sc", 0.8331, 0.6959, 0.6261], ["Sc", 0.0752, 0.5348, 0.12], ["Sr", 0.1977, 0.2136, 0.3523], ["O", 0.9645, 0.5357, 0.7847], ["Sc", 0.0012, 0.3664, 0.8718], ["Sr", 0.4576, 0.0096, 0.5945], ["O", 0.5362, 0.2299, 0.6183], ["Sc", 0.5521, 0.5493, 0.3379], ["O", 0.8606, 0.037, 0.4132], ["Sc", 0.3105, 0.5021, 0.6797], ["O", 0.6589, 0.4669, 0.2541], ["O", 0.0859, 0.0113, 0.6807], ["Sc", 0.0135, 0.5134, 0.6148], ["Sr", 0.2121, 0.5044, 0.389], ["O", 0.0667, 0.8539, 0.2098], ["Sc", 0.4852, 0.2848, 0.7712], ["O", 0.9941, 0.219, 0.9895], ["O", 0.0852, 0.1139, 0.2115], ["O", 0.24, 0.625, 0.1575], ["O", 0.2962, 0.8435, 0.6562], ["O", 0.343, 0.3678, 0.7965], ["O", 0.3339, 0.0743, 0.7669], ["Sc", 0.9357, 0.7605, 0.1141], ["O", 0.8895, 0.9442, 0.1246], ["O", 0.0794, 0.7784, 0.7506], ["O", 0.0605, 0.9142, 0.4237], ["Sc", 0.0147, 0.267, 0.1562], ["Sc", 0.602, 0.5797, 0.6348], ["Sc", 0.9121, 0.0484, 0.986], ["O", 0.7568, 0.1277, 0.0037], ["O", 0.8253, 0.3559, 0.8964], ["Sr", 0.4512, 0.0332, 0.3119], ["O", 0.3178, 0.8643, 0.9057], ["O", 0.4907, 0.6599, 0.9252], ["Sr", 0.8625, 0.4413, 0.3124]]}, "run_times": ["r²SCAN and HSE06 on the channel's crystal in our DFT code (4 atoms): 11 s on 16 vCPUs (Intel Xeon).", "melt and quench of the insulator on the channel with PET-MAD, 10 runs (285 atoms): 1,134 to 2,320 s each on 16 vCPUs (AMD EPYC).", "r²SCAN relaxation of the stack in our DFT code, 10 runs (375 atoms): 450 to 1,058 s each on 16 vCPUs (Intel Xeon).", "melt, quench and vibrations of the glass with PET-MAD, on its energy's gradient, 6 runs (101 atoms): 3,189 to 3,337 s each on 4 vCPUs (AMD EPYC).", "r²SCAN relaxation of the glass in our DFT code, 6 runs (101 atoms): 95 to 565 s each on 16 vCPUs (AMD EPYC, Intel Xeon).", "levels of the glass in our DFT code, once with HSE06 and twice with dielectric-dependent PBE0, 6 runs (101 atoms): 229 to 600 s each on 16 vCPUs (AMD EPYC, Intel Xeon)."]}